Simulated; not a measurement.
{"formula": "Y3Zn3Si", "space_group": "Imm2", "property": "relaxed structure and formation energy", "method": {"name": "r²SCAN", "program": "our DFT code", "known_error": "On alloys and other crystals with few anions or none in our tests, it missed measured formation enthalpies by 0.05 eV per atom and volumes by 1.5% on average. Its competing phases and elements may have used any of our builds. Put on one zero, their energies agreed within 0.13 meV per atom in nine of ten, but about one magnetic run in fifty ended in another state."}, "notes": ["A learned potential took the relaxation's first steps, and DFT finished it. No distortion of lower symmetry was looked for, except any that an order of spins or orbitals brings, so the crystal may be unstable against one.", "The hull is built from a list of measured and predicted phases of these elements, in the same method. Most of those were relaxed by a learned potential and then loosely by DFT, which in a few left the potential's cell as it was.", "In our tests the cohesive energies of 22 transition metals missed by 0.4 eV per atom on average, and a compound carries its elements' errors in proportion.", "The states at the Fermi level are averaged over about 0.1 eV.", "A label such as Y1 counts that element's sites, in the structure's order.", "The formation energy is relative to hcp Y (ferromagnetic in r²SCAN, unlike the real metal; the moments lower that metal by about 40 meV per Y atom), hcp Zn and diamond Si.", "Our list of phases has no other structure of this formula, so none was compared.", "r²SCAN can give a metal moments that are too large, or that the real one lacks, and can choose the wrong order."], "caution": "Some of these results are doubtful; see the notes after them.", "structure": {"cell": {"a": 4.022, "b": 4.093, "c": 18.699}, "sites": [["Y", "2a", 0, 0, 0], ["Y", "2a", 0, 0, 0.3744], ["Y", "2b", 0, 0.5, 0.1789], ["Zn", "2a", 0, 0, 0.5463], ["Zn", "2a", 0, 0, 0.8248], ["Zn", "2b", 0, 0.5, 0.7486], ["Si", "2b", 0, 0.5, 0.6203]], "relaxed_in": "r²SCAN", "before_relaxation": {"source": "a calculated one from the Alexandria database", "space_group": "Imm2", "cell": {"a": 4, "b": 4.165, "c": 18.701}, "sites": [["Y", "2a", 0, 0, 0], ["Y", "2a", 0, 0, 0.3733], ["Y", "2b", 0, 0.5, 0.1775], ["Zn", "2a", 0, 0, 0.5437], ["Zn", "2a", 0, 0, 0.8261], ["Zn", "2b", 0, 0.5, 0.7487], ["Si", "2b", 0, 0.5, 0.619]]}}, "values": {"formation_energy_eV_per_atom": -0.515, "energy_above_hull_meV_per_atom": 64, "cohesive_energy_eV_per_atom": 3.58, "band_gap_eV": 0.0, "states_at_fermi_level_per_eV_per_atom": 0.7, "unenhanced_sommerfeld_coefficient_mJ_per_K2_per_mol_of_atoms": 1.64, "density_g_per_cm3": 5.3, "volume_Å3_per_atom": 21.99, "magnetic_order": "ferromagnetic", "kind_of_order_is_decided_in_this_method": false, "net_moment_μB_per_formula_unit": 0.85, "dimensions_of_bonding": 3, "is_polar": true, "nearest_neighbours_Å": {"Zn–Si": 2.4, "Zn–Zn": 2.49, "Y–Zn": 3.0, "Y–Si": 3.02}, "neighbours": {"Y1": "5 Zn (4 at 3.00 and 1 at 3.28 Å), 2 Si at 3.02 Å and 4 Y at 3.71 Å", "Y2": "7 Zn (4 at 3.01, 2 at 3.09 and 1 at 3.21 Å) and 4 Y at 3.71 Å", "Y3": "4 Si at 3.07 Å and 8 Zn (4 at 3.15, 2 at 3.19 and 2 at 3.39 Å)", "Zn1": "2 Si at 2.47 Å (112° apart) and 7 Y (4 at 3.00, 2 at 3.19 and 1 at 3.21 Å)", "Zn2": "2 Zn at 2.49 Å (110° apart) and 7 Y (4 at 3.01, 1 at 3.28 and 2 at 3.39 Å)", "Zn3": "1 Si at 2.40 Å, 2 Zn at 2.49 Å and 6 Y (2 at 3.09 and 4 at 3.15 Å)", "Si": "3 Zn (1 at 2.40 and 2 at 2.47 Å) and 6 Y (2 at 3.02 and 4 at 3.07 Å)"}, "lowest_mixture_of_other_formulas": [{"formula": "YZn2", "space_group": "Imma", "share_of_atoms": 0.643, "formation_energy_eV_per_atom": -0.453, "structure_is_by_analogy": true}, {"formula": "Y5Si3", "space_group": "P6_3/mcm", "share_of_atoms": 0.286, "formation_energy_eV_per_atom": -0.784, "structure_is_from": "the Materials Project"}, {"formula": "YSi", "space_group": "Cmcm", "share_of_atoms": 0.071, "formation_energy_eV_per_atom": -0.9, "structure_is_from": "the Materials Project"}], "energy_above_that_mixture_meV_per_atom": 64}, "repeats": [{"of": "relaxation and ground state", "report": ["VASP relaxed Y₃Zn₃Si again in r²SCAN, from our DFT code's structure but with its own starting spins, with VASP's own PAW files and energies of the elements. Our DFT code's values are in brackets.", "It has space group Imm2, with a = 4.020 Å (4.022 Å), b = 4.098 Å (4.093 Å), c = 18.685 Å (18.699 Å), and no atom shifted by more than 0.004 Å within the cell.", "Formation energy: −0.521 eV per atom (−0.515).", "Volume: 21.99 Å³ per atom (21.99).", "Gap: 0.00 eV (0.00).", "Net moment: 0.93 μB per formula unit (0.85).", "Largest site moment: 0.16 μB (0.15).", "Magnetism: undecided, since a rougher run with opposed spins, which are slight within the atomic spheres, ended near or below parallel spins and wasn't followed up. The results here are for the lowest of the other states, which is ferromagnetic, with a net moment of 0.93 μB per formula unit (μ₀M = 0.071 T). The moments within atomic spheres, whose radii are about 0.4 of each atom's shortest bond and so grow with it, are Y1 0.15, Y2 0.16 μB.", "No state is clearly lower than this one, of those found from 12 collinear starts. On the structure relaxed from parallel spins, rougher runs with fewer k-points give the states these energies in meV per magnetic atom: parallel, 0; no moments, +30. With each relaxed and with the full k-points, the best other state lies 22 meV per magnetic atom higher. One rougher run, whose opposed spins are slight within the atomic spheres, ended 2.8 meV per magnetic atom above parallel spins, and isn't counted among the other states. So parallel spins may lead by less or not at all, and no lead is counted. The atoms that count as magnetic here are 2/3 of the Y."], "run_times": {"this_calculation": ["The learned potential PET-OMat, finite-difference Hessian to precondition DFT's relaxation, 4 runs (7 atoms): 8 to 10 s each on 4 vCPUs (AMD EPYC), summing to 36 s."]}}], "notes_on_the_results": {"notes": ["The magnetic order is undecided, since a rougher run with opposed spins, which are slight within the atomic spheres, ended near or below parallel spins and wasn't followed up."]}, "run_times": {"relaxation_and_ground_state": ["The learned potential PET-MAD, first guess at the structure, which DFT may not use (7 atoms): 13 s on 4 vCPUs (AMD EPYC).", "Our DFT code, r²SCAN single point, 7 runs: from 10 s (7 atoms, 200 k-points, light settings) to 55 s (14 atoms, 100 k-points, spin-polarised, light settings) on 4 vCPUs (AMD EPYC), summing to 3.4 min.", "Our DFT code, r²SCAN single point, 7 runs (spin-polarised): from 20 s to 45 s (both of those: 14 atoms, 100 k-points, light settings) on 16 vCPUs (AMD EPYC), summing to 3.3 min.", "Our DFT code, r²SCAN relaxation, 3 runs (7 atoms, 5 steps): from 9 s (243 k-points) to 17 s (240 k-points, spin-polarised) on 16 vCPUs (AMD EPYC), summing to 36 s.", "Our DFT code, r²SCAN single point with band energies (7 atoms, 576 k-points, bands at 282 k-points, spin-polarised): 25 s on 16 vCPUs (AMD EPYC).", "Together these used 84 vCPU-minutes."]}}